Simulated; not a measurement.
{"formula": "PdAg6Au2", "space_group": "C2/m", "property": "optical response and colour of a metal", "method": {"name": "r²SCAN", "program": "dft", "known_error": "In our tests on 21 metals, its reflectance near 633 nm missed the measured one by 4 percentage points in the median, but by 19 to 28 in copper, TiN and AuAl₂, and in an earlier test by 38 in VN."}, "notes": ["The spectrum is that of independent particles, without local fields or spin–orbit coupling. The free electrons' damping isn't calculated, but taken as 0.1 eV. The transitions between bands are smeared by 0.1 eV, and their lifetimes, which would smooth peaks and dips, are left out.", "A reflectance is a flat surface's at normal incidence, and the colour is that of its mirror reflection in daylight. They and ε are means over polarisations. The film is free-standing and has that mean ε, and the sunlight is AM1.5G. The sphere is far smaller than the wavelength, and a value for a range is a mean over photon energy.", "r²SCAN puts the filled d bands of Ag and Au too high, so any transitions from them begin too low, in a true metal by some tenths of an eV.", "The lowest plasmon is taken as the first energy at which ε₁ rises through zero with an ε₂ under 2, or under 5 if that zero is sharp."], "values": {"unscreened_plasma_energy_of_free_electrons_eV": 7.63, "least_unscreened_plasma_energy_over_polarisations_eV": 7.39, "polarisation_of_plasmon_and_onset": "none, as they are those of the mean ε", "lowest_plasmon_eV": null, "interband_onset_eV": null, "reflectance_percent": {"450 nm": 59, "550 nm": 69, "633 nm": 76, "650 nm": 78}, "permittivity_at_633_nm": {"ε1": -12, "ε2": 7.0}, "interband_ε2": {"0.5 eV": 60, "0.75 eV": 21, "1 eV": 8.5, "1.25 eV": 4.7, "1.5 eV": 4.2, "2 eV": 6.3, "3 eV": 4.8, "5 eV": 3.7}, "plasmonic_quality_−ε1/ε2_at_633_nm": 1.7, "colour_CIELAB": {"L*": 87, "a*": 0, "b*": 10, "C*": 10}, "sunlight_absorbed_by_an_opaque_piece_percent": 20, "daylight_through_a_10_nm_film_percent": 44, "width_of_hyperbolic_range_eV": 0.0, "absorption_of_a_small_sphere_in_water_um2_per_um3": {"400 to 700 nm": 35, "700 to 1350 nm": 1.9}, "mean_interband_ε2_from_800_to_2500_nm": 15}, "structure": {"cell": {"a": 7.708, "b": 4.753, "c": 8.477, "beta": 95.8}, "sites": [["Pd", "2a", 0, 0, 0], ["Ag", "4i", 0.0008, 0, 0.3302], ["Ag", "4i", 0.3329, 0, 0.8918], ["Ag", "4i", 0.3335, 0, 0.2189], ["Au", "4i", 0.3331, 0, 0.5571]], "relaxed_in": "r²SCAN", "starting_structure": "a calculated one from the Alexandria database"}, "ground_state": {"method": "r²SCAN", "program": "dft", "energy_above_hull_meV_per_atom": 45, "magnetic_order": "none"}, "notes_on_the_results": {"notes": ["The free electrons' plasma energy is 7.63 eV (7.8 along b, 7.7 at 17° from a and 7.4 at 11° from c). The mean ε₁ first rises through zero at 5.78 eV, but with an ε₂ of 3.1 that is too damped to count as a plasmon. With such a loss a zero counts only if its width is under a fifth of its energy, and this one's width is more than that energy. The mean ε has no plasmon up to 24 eV.", "Up to 8 eV, the mean ε₂ of the transitions between bands has a local peak of 6.5 at 2.2 eV. It is already over 1 at 0.3 eV, the lowest energy that is looked at, so no onset is given.", "At 633 nm, depending on the polarisation, the reflectance runs from 75 to 77%, a contrast of 2 points.", "The absorption of a small sphere of it in water has no strong, clear peak between 0.5 and 5 eV, but rises to 90 μm² per μm³ by 5 eV. The sphere's plasmon needs ε₁ near −3.5 and a small ε₂.", "From 5.61 eV to 5.98 eV, ε₁ is negative for one polarisation and positive for another. But to count as hyperbolic it has to be larger in size than ε₂ in both, and no such range is 0.05 eV wide. Within that stretch it comes nearest at 5.76 eV, where ε is −0.17 + 3.2i along b and 0.16 + 2.9i at 37° from a."]}, "run_times": {"this_property": ["r²SCAN single point with independent-particle optics (9 atoms, 400 k-points, 140 bands, k·p interpolation between the k-points): 3.0 min on 4 vCPUs (AMD EPYC)."]}}